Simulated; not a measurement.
{"formula": "TbCu2In", "space_group": "Fm-3m", "property": "Bader charges", "method": {"name": "r²SCAN, with Bader's analysis of the density", "program": "our DFT code", "known_error": "In our tests on ten compounds of lanthanides with 4f in the core, our DFT code's charge on the lanthanide was 0.03 to 0.08 e higher than VASP's, and no other element's differed by more."}, "notes": ["A Bader charge is not an oxidation state: in a salt it's usually smaller, and in an alloy it also counts how the atoms share the space.", "Our own script averages the atoms' charges, and gives any maximum of the density on a bond between two like atoms of a non-metal or metalloid to those atoms.", "Electrons between the atoms, as in an electride, count as an atom's unless the density has a maximum there.", "The remaining notes are on the crystal's structure and ground state.", "Tb is calculated as trivalent, with its 4f electrons held in the core, so their moment and levels are left out. Its PAW file is pslibrary's, regenerated with an added f projector that was set by agreement with VASP."], "structure": {"cell": {"a": 6.593}, "sites": [["Tb", "4a", 0, 0, 0], ["Cu", "8c", 0.25, 0.25, 0.25], ["In", "4b", 0.5, 0.5, 0.5]], "relaxed_in": "r²SCAN", "starting_structure": "a measured one from the Crystallography Open Database"}, "values": {"mean_charges_e": {"Tb": 1.43, "Cu": -0.61, "In": -0.21}, "mean_basin_volumes_Å3": {"Tb": 16.4, "Cu": 17.0, "In": 21.3}}, "ground_state": {"method": "r²SCAN", "program": "our DFT code", "energy_above_hull_meV_per_atom": 29, "magnetic_order_without_4f_moments": "none"}, "run_times": {"this_property": ["Our DFT code, r²SCAN single point with Bader charges (4 atoms, 14×14×14 k-mesh): 14 s on 4 vCPUs (AMD EPYC)."]}}